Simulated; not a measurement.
{"formula": "Y3Pd2Ag3", "space_group": "P-62m", "property": "optical response and colour of a metal", "method": {"name": "r²SCAN", "program": "dft", "known_error": "In our tests on 21 metals, its reflectance near 633 nm missed the measured one by 4 percentage points in the median, but by 19 to 28 in copper, TiN and AuAl₂, and in an earlier test by 38 in VN."}, "notes": ["The spectrum is that of independent particles, without local fields or spin–orbit coupling. The free electrons' damping isn't calculated, but taken as 0.1 eV. The transitions between bands are smeared by 0.1 eV, and their lifetimes, which would smooth peaks and dips, are left out.", "A reflectance is a flat surface's at normal incidence, and the colour is that of its mirror reflection in daylight. They and ε are means over polarisations. The film is free-standing and has that mean ε, and the sunlight is AM1.5G. The sphere is far smaller than the wavelength, and a value for a range is a mean over photon energy. The dip is the lowest clear local minimum from 390 to 750 nm, and its place is only rough.", "r²SCAN puts the filled d bands of Ag too high, so any transitions from them begin too low, in a true metal by some tenths of an eV.", "The lowest plasmon is taken as the first energy at which ε₁ rises through zero with an ε₂ under 2, or under 5 if that zero is sharp. The strongest peak of energy loss can lie far higher. Over 8 eV ε₁ often grazes zero, so the plasmon can be many eV wide, and another zero could have counted. Its energy hasn't been tested against measurement."], "values": {"unscreened_plasma_energy_of_free_electrons_eV": 3.88, "least_unscreened_plasma_energy_over_polarisations_eV": 3.73, "polarisation_of_plasmon_and_onset": "none, as they are those of the mean ε", "lowest_plasmon_eV": 10.81, "interband_onset_eV": null, "reflectance_percent": {"450 nm": 47, "550 nm": 49, "633 nm": 56, "650 nm": 58}, "permittivity_at_633_nm": {"ε1": -5.4, "ε2": 11}, "dip_in_reflectance": {"wavelength_nm": 410, "reflectance_percent": 38}, "interband_ε2": {"0.5 eV": 99, "0.75 eV": 48, "1 eV": 28, "1.25 eV": 21, "1.5 eV": 16, "2 eV": 11, "3 eV": 7.8, "5 eV": 5.6}, "plasmonic_quality_−ε1/ε2_at_633_nm": 0.49, "colour_CIELAB": {"L*": 76, "a*": 3, "b*": 4, "C*": 5}, "sunlight_absorbed_by_an_opaque_piece_percent": 39, "daylight_through_a_10_nm_film_percent": 39, "width_of_hyperbolic_range_eV": 0.0, "absorption_of_a_small_sphere_in_water_um2_per_um3": {"400 to 700 nm": 26, "700 to 1350 nm": 6.5}, "mean_interband_ε2_from_800_to_2500_nm": 36}, "structure": {"cell": {"a": 7.384, "c": 3.688}, "sites": [["Y", "3f", 0.4067, 0, 0], ["Pd", "2d", "1/3", "2/3", 0.5], ["Ag", "3g", 0.7722, 0, 0.5]], "relaxed_in": "r²SCAN", "starting_structure": "a calculated one from the Alexandria database"}, "ground_state": {"method": "r²SCAN", "program": "dft", "energy_above_hull_meV_per_atom": 11, "magnetic_order": "none"}, "notes_on_the_results": {"notes": ["The free electrons' plasma energy is 3.88 eV (4.0 across c and 3.7 along c). The mean ε₁ first rises through zero at 3.00 eV, but with an ε₂ of 7.8 that is too damped to count as a plasmon. The lowest zero that is sharp, or has little loss, is the plasmon at 10.81 eV.", "The mean ε₂ of the transitions between bands is already over 1 at 0.3 eV, the lowest energy that is looked at, so no onset is given. A clear window, in which it stays under 1 just above the plasmon, is looked for only where the plasmon lies under 5 eV.", "At 633 nm, depending on the polarisation, it reflects 58% across c and 52% along c, a contrast of 6 points.", "Between 0.5 and 5 eV, a small sphere of it in water absorbs with its most prominent peak at 2.88 eV, where its cross-section for each volume is 38 μm² per μm³ and ε is −1.6 + 7.3i for the polarisation that absorbs most. By 5 eV that cross-section has risen further, to 72. The sphere's plasmon needs ε₁ near −3.5 and a small ε₂.", "From 3.09 eV to 4.14 eV, ε₁ is negative for one polarisation and positive for another, and that is the widest of several such stretches. But to count as hyperbolic it has to be larger in size than ε₂ in both, and no such range is 0.05 eV wide. Within that stretch it comes nearest at 3.44 eV, where ε is −2.1 + 6.5i across c and 1.3 + 8.0i along c."]}, "run_times": {"this_property": ["r²SCAN single point with independent-particle optics (8 atoms, 432 k-points, 75 empty bands): 22 min on 4 vCPUs (AMD EPYC)."]}}